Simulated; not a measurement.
{"formula": "La3MgPt2AuIn2", "space_group": "Amm2", "property": "electric field gradients and quadrupole couplings", "method": {"name": "r²SCAN", "program": "dft", "known_error": "These runs use's own PAW data, which differ from the ground state's."}, "notes": ["The gradients are for atoms at rest. Vzz is the tensor's principal value of largest size. A coupling is the size of eQVzz/h, for the isotope's tabulated quadrupole moment Q (Stone, IAEA, INDC(NDS)-0833, 2021). A site's number counts its element's sites in the structure's order.", "Spin–orbit coupling is left out, which can move the gradients at and beside Pt, Au and In. In our tests it moved some heavy elements' by next to nothing, and Bi's in Bi₂Se₃ by over half.", "We haven't compared a gradient at Pt with measurement, so the known error doesn't cover it."], "values": {"sites": {"La1": {"Vzz_1e21_V_per_m2": -8.18, "asymmetry": 0.12, "isotope": "139La", "quadrupole_coupling_size_MHz": 40.8, "highest_NQR_line_MHz": 8.72}, "La2": {"Vzz_1e21_V_per_m2": -4.81, "asymmetry": 0.64, "isotope": "139La", "quadrupole_coupling_size_MHz": 24.0, "highest_NQR_line_MHz": 4.91}, "Mg": {"Vzz_1e21_V_per_m2": 0.67, "asymmetry": 0.46, "isotope": "25Mg", "quadrupole_coupling_size_MHz": 3.24, "highest_NQR_line_MHz": 0.938}, "Pt": {"Vzz_1e21_V_per_m2": 36.4, "asymmetry": 0.2}, "Au": {"Vzz_1e21_V_per_m2": -7.86, "asymmetry": 0.29, "Vzz_axis": "along c", "isotope": "197Au", "quadrupole_coupling_size_MHz": 104, "highest_NQR_line_MHz": 52.7}, "In": {"Vzz_1e21_V_per_m2": -4.1, "asymmetry": 0.13, "isotope": "115In", "quadrupole_coupling_size_MHz": 76.5, "highest_NQR_line_MHz": 12.7}}}, "structure": {"cell": {"a": 4.179, "b": 13.49, "c": 7.759}, "sites": [["La", "2a", 0, 0, 0], ["La", "4d", 0, 0.211, 0.3762], ["Mg", "2b", 0.5, 0, 0.3372], ["Pt", "4e", 0.5, 0.1645, 0.0886], ["Au", "2a", 0, 0, 0.5656], ["In", "4e", 0.5, 0.1224, 0.708]], "relaxed_in": "r²SCAN", "starting_structure": "a calculated one from the Open Quantum Materials Database"}, "ground_state": {"method": "r²SCAN", "program": "dft", "energy_above_hull_meV_per_atom": 0, "magnetic_order": "none"}, "notes_on_the_results": {"notes": ["By Löwdin's projections in the DFT code, Au's d orbitals hold 9.61 electrons, and dxy + dx²−y² − (dxz + dyz)/2 − dz² is −0.04, with z along the axis of Vzz. These counts move charge from anions to cations, so they compare only between sites with like neighbours, and to about 0.03 electron. A positive imbalance makes Vzz more positive, but uneven p orbitals, which aren't counted, often outweigh it.", "The gradient at Pt is what is left of large parts that cancel.", "The gradient at Au is less sure than the known error says. Those of linear gold(I) were 11 to 38% too small, and those of square-planar gold(III) up to 1.9 mm/s off, most of all where the measured one is near zero.", "At La1, La2, Mg, Pt and In, a coarser mesh of k-points may change the gradient by up to a quarter, or by 0.04 × 10²¹ V/m² where it is small."]}, "run_times": {"this_property": ["r²SCAN single point with electric field gradients (9 atoms, 1,920 k-points): 97 s on 16 vCPUs (Intel Xeon).", "r²SCAN single point with electric field gradients on a coarser k-mesh as a check (9 atoms, 832 k-points): 1.8 min on 4 vCPUs (Intel Xeon).", "r²SCAN single point (9 atoms, 420 k-points): 55 s on 4 vCPUs (AMD EPYC).", "Together these used 37 vCPU-minutes."]}}